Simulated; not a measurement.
{"formula": "BaCaMg17", "space_group": "R3m", "property": "orbital make-up of the electronic states", "method": {"name": "r²SCAN, with Löwdin's projections of the states", "program": "our DFT code", "known_error": "In our tests on 61 crystals, our DFT code and VASP agreed within 0.05 eV on a centre and 1 point on a share nine times in ten, but another choice of orbitals often changes a share by 10 to 60% of itself, and typically moves a centre by 0.1 eV, or by 0.3 for an early metal's d and 0.7 for a metal's p."}, "notes": ["Our DFT code projects the states on free atoms' orbitals, made orthogonal by Löwdin's method, and our own script averages over energy, so counts and shares are approximate.", "A shell's centre is the mean energy of the middle 80% of its filled states, over all its element's atoms, and its marks are the means around their 10% and 90% points. Its count includes its share of the bonds, so a formally empty shell has one too.", "Energies are from the Fermi level, and states are counted down to −17 eV. A shell may have gaps between its marks, so its centre is a mean and needn't be a level. Weight in a distant band can pull a mark far out, and the centre too.", "Densities of states are of both spins, and are converged to about 5%, except beside narrow peaks and in dips. Those at the Fermi level are averaged over about 0.1 eV, so beside a steep edge they take in its tail.", "The empty d shells of Ba and Ca are projected on for the shares, and not for the counts.", "The d shells of Ba and Ca are wide enough to take in part of the neighbours' states, so their weight at the Fermi level can be too high.", "These states are calculated without spin–orbit coupling, which would split Ba 5p."], "caution": "Some of these results are doubtful; see the notes after them.", "structure": {"cell": {"a": 10.503, "c": 15.395}, "sites": [["Ba", "3a", 0, 0, 0.0002], ["Ca", "3a", 0, 0, 0.326], ["Mg", "3a", 0, 0, 0.5611], ["Mg", "3a", 0, 0, 0.758], ["Mg", "9b", 0.1683, 0.8317, 0.1472], ["Mg", "9b", 0.1681, 0.8319, 0.4955], ["Mg", "9b", 0.17, 0.83, 0.8417], ["Mg", "18c", 0.0387, 0.3695, 0.328]], "relaxed_in": "r²SCAN", "starting_structure": "a calculated one from the Alexandria database"}, "values": {"filled_shells": {"Ba 5p": {"electrons_per_atom": 6.0, "centre_eV": -13.69, "lower_mark_eV": -13.7, "upper_mark_eV": -13.7}}, "states_at_the_fermi_level_per_eV_per_atom": 0.48, "mean_states_per_eV_per_atom_in_ranges_from_the_fermi_level": {"−1.5 to 0 eV": 0.48, "−0.3 to 0 eV": 0.5, "0 to 0.3 eV": 0.43, "0 to 1.5 eV": 0.41}, "shares_at_the_fermi_level_percent": {"Ba 5d": 14, "Ca 3d": 9, "the rest": 76}, "states_at_the_fermi_level_per_eV_per_atom_of_its_element": {"Ba 5d": 1.3, "Ca 3d": 0.86}}, "ground_state": {"method": "r²SCAN", "program": "our DFT code", "energy_above_hull_meV_per_atom": 11, "magnetic_order": "none"}, "notes_on_the_results": {"notes": ["Within 1.5 eV of the Fermi level the density of states, per eV and atom and averaged over about 0.1 eV, is highest (0.62) at the upper end of that range. Within 1.5 eV of the Fermi level it is lowest (0.29) at +0.65 eV.", "The rest of the states lies in shells that aren't named, such as most elements' outer s, or in no orbital, as between the atoms. At the Fermi level it is so large that the named shells are a poor description. Most metals' empty p shells aren't projected on, so their neighbours' counts and shares take in part of that weight."]}, "run_times": {"this_property": ["Our DFT code, r²SCAN single point with density of states, 2 runs (19 atoms, 5×5×5 k-mesh, 9×9×9 k-mesh for the density of states): 67 to 68 s each on 16 vCPUs (AMD EPYC).", "Of these, the runs added for the analysis of the shells (methods run: r²SCAN) used 18 vCPU-minutes.", "Of these, the runs added for the analysis of the Fermi level (methods run: r²SCAN) used 18 vCPU-minutes.", "A calculation may also rest on runs that weren't added for it."]}}